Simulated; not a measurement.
{"formula": "LaCu13", "space_group": "Fm-3c", "property": "surface energy and work function", "of": {"face": "(1 1 1)", "terminations": ["3 Cu, with Cu at 0.42 Å beneath it as cut", "3 Cu, with La at 0.30 Å beneath it as cut"]}, "method": {"name": "r²SCAN on a slab", "program": "dft", "known_error": "In our r²SCAN tests, work functions were 0.2 eV too low on average and up to 0.7 (37 faces of 16 crystals), and five elements' mean surface energies within 21% of measurement; compounds' are untested."}, "notes": ["The surface stress is rough: in our test on one face of a metal, it went from 0.8 to 1.9 N/m with the mesh and the thickness.", "The cut breaks 42.1 Cu–Cu (2.45 to 2.67 Å) and 21.0 La–Cu (3.35 Å) bonds per nm², for the two new faces together.", "The slab's two sides differ, so its energy and stress are their means, and any pair of numbers is in the order of the terminations.", "The slab is bare and stoichiometric. A learned potential (PET-OMat) chose its cut and starting positions, from which r²SCAN relaxed it, with its middle held. A reconstruction may have been missed, and no other thickness was tried."], "structure": {"cell": {"a": 11.477}, "sites": [["La", "8a", 0.25, 0.25, 0.25], ["Cu", "8b", 0, 0, 0], ["Cu", "96i", 0, 0.1162, 0.1797]], "relaxed_in": "r²SCAN", "starting_structure": "a calculated one from the Materials Project", "slab": {"atoms": 56, "thickness_A": 13.3, "surface_cell": {"a": 8.12, "b": 8.12, "gamma": 120.0}}}, "values": {"mean_surface_energy_J_per_m2": 1.59, "work_function_eV": [4.33, 3.85], "mean_tensile_surface_stress_averaged_over_directions_N_per_m": 1.2, "outer_atoms_move_out_from_slab_middle_A": [{"Cu": -0.15}, {"Cu": -0.09}]}, "ground_state": {"method": "r²SCAN", "program": "dft", "energy_above_hull_meV_per_atom": 0, "magnetic_order": "none"}, "notes_on_the_results": {"notes": ["Another cut of this face gives 1.58 J/m², as the mean of its two sides.", "Another cut of this face gives 1.58 J/m²."]}, "run_times": {"this_property": ["The learned potential PET-OMat, first guess at the structure, which DFT may not use (28 atoms): 8 s on 4 vCPUs (Intel Xeon).", "The learned potential PET-OMat, screening and relaxations of candidate slabs, 3 runs (at most 112 atoms): from 84 s (1 face) to 3.2 min (6 faces) on 16 vCPUs, summing to 7.4 min.", "r²SCAN relaxation in a fixed cell, 7 runs (cell with vacuum): from 27 s (56 atoms, 25 k-points, 4 steps) to 8.8 min (112 atoms, 15 k-points, 5 steps) on 16 vCPUs, summing to 22 min.", "r²SCAN single point, 11 runs: from 44 s (56 atoms, 49 k-points, cell with vacuum) to 6.7 min (56 atoms, 280 k-points) on 16 vCPUs, summing to 29 min.", "Together these used 16 vCPU-hours.", "These runs were for 7 cuts of its faces together."]}}